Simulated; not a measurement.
{"formula": "La2Cu2AsO2Se", "space_group": "P4mm", "property": "optical response and colour of a metal", "method": {"name": "r²SCAN", "program": "dft", "known_error": "In our tests on 21 metals, its reflectance near 633 nm missed the measured one by 4 percentage points in the median, but by 19 to 28 in copper, TiN and AuAl₂, and in an earlier test by 38 in VN."}, "notes": ["The spectrum is that of independent particles, without local fields or spin–orbit coupling. The free electrons' damping isn't calculated, but taken as 0.1 eV. The transitions between bands are smeared by 0.1 eV, and their lifetimes, which would smooth peaks and dips, are left out.", "A reflectance is a flat surface's at normal incidence, and the colour is that of its mirror reflection in daylight. They and ε are means over polarisations. The film is free-standing and has that mean ε, and the sunlight is AM1.5G. The sphere is far smaller than the wavelength, and a value for a range is a mean over photon energy.", "r²SCAN puts the filled d bands of Cu too high, so any transitions from them begin too low, in a true metal by some tenths of an eV. r²SCAN misplaces the f levels of La, so the transitions from or to them are unreliable.", "The lowest plasmon is taken as the first energy at which ε₁ rises through zero with an ε₂ under 2, or under 5 if that zero is sharp. The strongest peak of energy loss can lie far higher. Over 8 eV ε₁ often grazes zero, so the plasmon can be many eV wide, and another zero could have counted. Its energy hasn't been tested against measurement."], "structure": {"cell": {"a": 4.019, "c": 9.055}, "sites": [["La", "1a", 0, 0, 0], ["La", "1b", 0.5, 0.5, 0.2762], ["Cu", "2c", 0.5, 0, 0.6302], ["As", "1a", 0, 0, 0.4798], ["O", "2c", 0.5, 0, 0.1371], ["Se", "1b", 0.5, 0.5, 0.806]], "relaxed_in": "r²SCAN", "starting_structure": "a calculated one from the Open Quantum Materials Database"}, "values": {"unscreened_plasma_energy_of_free_electrons_eV": 2.45, "least_unscreened_plasma_energy_over_polarisations_eV": 0.36, "polarisation_of_plasmon_and_onset": "across c", "lowest_plasmon_eV": 14.27, "interband_onset_eV": null, "reflectance_percent": {"450 nm": 24, "550 nm": 22, "633 nm": 18, "650 nm": 17}, "permittivity_at_633_nm": {"ε1": 6.2, "ε2": 0.94}, "interband_ε2": {"0.5 eV": 14, "0.75 eV": 7.5, "1 eV": 2.1, "1.25 eV": 2.5, "1.5 eV": 1.6, "2 eV": 0.94, "3 eV": 2.4, "5 eV": 4.8}, "colour_CIELAB": {"L*": 54, "a*": -4, "b*": -5, "C*": 6}, "sunlight_absorbed_by_an_opaque_piece_percent": 71, "daylight_through_a_10_nm_film_percent": 78, "width_of_hyperbolic_range_eV": 0.83, "absorption_of_a_small_sphere_in_water_um2_per_um3": {"400 to 700 nm": 3.4, "700 to 1350 nm": 12}, "mean_interband_ε2_from_800_to_2500_nm": 4.6}, "ground_state": {"method": "r²SCAN", "program": "dft", "energy_above_hull_meV_per_atom": 51, "magnetic_order": "none"}, "notes_on_the_results": {"notes": ["The free electrons' plasma energy is 2.45 eV (3.0 across c and 0.4 along c). The plasmon is given for light polarised across c, where the crystal conducts best. That polarisation's ε₁ first rises through zero at 1.23 eV, but with an ε₂ of 3.6 that is too damped to count as a plasmon. With such a loss a zero counts only if its width is under a fifth of its energy, and this one's width is 1.05 eV. The lowest zero that is sharp, or has little loss, is the plasmon at 14.27 eV.", "Up to 8 eV, the mean ε₂ of the transitions between bands has local peaks of 2.9 at 1.3 eV, 12 at 3.7 eV and 8.5 at 6.3 eV. For light polarised across c, the ε₂ of the transitions between bands is already over 1 at 0.3 eV, the lowest energy that is looked at, so no onset is given. But it falls under 1 higher up. Counting only energies below 5 eV, it stays there longest from 1.63 eV, and that stretch ends at 2.07 eV. A clear window, in which it stays under 1 just above the plasmon, is looked for only where the plasmon lies under 5 eV.", "At 633 nm, by axis, ε is 4.9 + 0.85i across c and 8.8 + 1.1i along c. Depending on the polarisation, it reflects 15% across c and 25% along c, a contrast of 10 points.", "Between 0.5 and 5 eV, a small sphere of it in water absorbs with its most prominent peak at 1.10 eV, where its cross-section for each volume is 35 μm² per μm³ and ε is −3.4 + 2.3i for the polarisation that absorbs most. The sphere's plasmon needs ε₁ near −3.5 and a small ε₂.", "From 0.3 eV, the lowest energy that is looked at, to 1.13 eV the crystal is hyperbolic: ε₁ is negative for one polarisation and positive for another, and in both larger in size than ε₂. The loss matters least at 1.04 eV, where ε is −5.8 + 2.9i across c and 7.4 + 0.29i along c. Its upper end is set by the negative ε₁, and just beyond it ε is −1.9 + 2.3i across c."]}, "run_times": {"this_property": ["r²SCAN single point with independent-particle optics (8 atoms, 384 k-points, 192-point k-mesh for the optics, 120 bands, k·p interpolation between the k-points): 96 s on 4 vCPUs (AMD EPYC)."]}}